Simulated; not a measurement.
{"formula": "Cs3MnH5", "space_group": "I4/mcm", "property": "band gap and magnetic moments under pressure", "method": {"name": "r²SCAN, from cells of slightly less and more volume with the shape and atoms relaxed, at 0 K", "program": "dft", "known_error": "In our tests of r²SCAN on nine mostly stiff crystals without moments, the gap's dE/d ln V was on average 1.0 eV from the measured one and its dE/dP 7 meV per GPa, though a soft crystal's error per GPa can be many times that, and those tests say nothing of a magnet's slopes."}, "notes": ["The remaining notes are on the crystal's structure and ground state.", "r²SCAN can choose the wrong magnetic order, or give one to a crystal that really has none."], "caution": "The crystal's structure or ground state is in some doubt; see the notes after the results.", "values": {"gap_slope_with_pressure_meV_per_GPa": -154, "gap_slope_with_log_volume_eV": 1.91, "least_direct_gap_slope_with_log_volume_eV": 2.16, "log_moment_slope_with_log_volume": 0.06, "hydrostatic_bulk_modulus_GPa": 12.4}, "structure": {"cell": {"a": 8.33, "c": 12.57}, "sites": [["Cs", "4a", 0, 0, 0.25], ["Cs", "8h", 0.1806, 0.6806, 0], ["Mn", "4b", 0, 0.5, 0.25], ["H", "4c", 0, 0, 0], ["H", "16l", 0.1202, 0.6202, 0.3346]], "relaxed_in": "r²SCAN", "starting_structure": "a calculated one from the Materials Project"}, "ground_state": {"method": "r²SCAN", "program": "dft", "energy_above_hull_meV_per_atom": 0, "band_gap_eV": 2.53, "magnetic_order": "antiferromagnetic"}, "notes_on_the_results": {"notes": ["With 2% less and more volume (steps of 0.02 in ln V), and the shape and atoms relaxed, in the same magnetic order, the pressure changes by +0.26 and −0.24 GPa, which is a bulk modulus of 12.4 GPa. Each 1% of volume changes a by 0.38% and c by 0.24%.", "The r²SCAN gap changes by −39 meV when squeezed and by +38 meV when stretched, so dE/d ln V is 1.91 eV and dE/dP is −153.9 meV per GPa.", "The least direct gap changes by −44 meV when squeezed and by +43 meV when stretched, so its dE/d ln V is 2.16 eV and its dE/dP is −174.2 meV per GPa.", "The integral of the spin density's size, which is 0.57 μB per atom, changes by −0.12% when squeezed and by +0.11% when stretched, so d ln m/d ln V is 0.06.", "The remaining notes are on the crystal's structure and ground state.", "Without a U, the gap in r²SCAN of a compound with moments on an open d shell can be several times too narrow."]}, "run_times": {"this_property": ["r²SCAN relaxation in a fixed cell, 5 runs (36 atoms, 75 k-points, spin-polarised): from 18 s (1 step) to 30 s (3 steps) on 16 vCPUs (AMD EPYC), summing to 2.0 min.", "r²SCAN single point with band energies, 3 runs (36 atoms, 75 k-points, bands at 23 k-points, spin-polarised): 26 to 34 s each on 16 vCPUs (AMD EPYC), summing to 87 s.", "Together these used 55 vCPU-minutes."]}}